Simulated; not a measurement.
{"formula": "SiSe2", "space_group": "P2_1/c", "property": "point defect", "of": {"defect": "Si on Se's site", "site": ["Se", "4e", 0.1617, 0.0274, 0.2011]}, "method": {"name": "DD-RSH-CAM supercell at one k-point, with the atoms held where r²SCAN+rVV10 left them after a search in PBEsol, and corrected for its size", "program": "VASP 6.6.1, with our DFT code for the band gap and the permittivities, and pydefect 0.10.1 for the correction"}, "notes": ["The remaining notes are on the crystal's structure and ground state.", "A crystal with this formula and space group has been made, but this one began from another, predicted structure, and needn't have the same arrangement of atoms.", "The gap in r²SCAN+rVV10 is typically 20 to 30% too narrow, by our tests."], "caution": "Some of these results are doubtful; see the notes after them.", "values": {"host_band_gap_eV": 3.77, "stable_charges": [2, 1, 0, -1, -2], "transition_levels": [{"charges": "+2/+1", "above_valence_band_eV": 0.33, "below_conduction_band_eV": 3.44}, {"charges": "+1/0", "above_valence_band_eV": 0.92, "below_conduction_band_eV": 2.85}, {"charges": "0/-1", "above_valence_band_eV": 2.71, "below_conduction_band_eV": 1.05}, {"charges": "-1/-2", "above_valence_band_eV": 3.11, "below_conduction_band_eV": 0.65}]}, "structure": {"cell": {"a": 6.877, "b": 16.45, "c": 11.982, "beta": 90.69}, "sites": [["Si", "4e", 0.1616, 0.1543, 0.2789], ["Si", "4e", 0.1658, 0.5034, 0.2927], ["Si", "4e", 0.3355, 0.1507, 0.7227], ["Si", "4e", 0.336, 0.693, 0.2247], ["Se", "4e", 0.0888, 0.6707, 0.0996], ["Se", "4e", 0.1617, 0.0274, 0.2011], ["Se", "4e", 0.161, 0.2467, 0.1384], ["Se", "4e", 0.2236, 0.1119, 0.8938], ["Se", "4e", 0.281, 0.0347, 0.6219], ["Se", "4e", 0.3324, 0.6092, 0.3757], ["Se", "4e", 0.3379, 0.676, 0.7879], ["Se", "4e", 0.4177, 0.171, 0.3986]], "relaxed_in": "r²SCAN+rVV10", "starting_structure": "a guess, made by putting other elements into another crystal's structure, and relaxing or resizing it with learned potentials"}, "ground_state": {"method": "r²SCAN+rVV10", "program": "our DFT code", "energy_above_hull_meV_per_atom": 0, "magnetic_order": "none"}, "notes_on_the_results": {"notes": ["Charges from +2 to −2 were calculated, in a supercell of 96 atoms whose images lie 13.7 Å apart. There, at one mean-value k-point, away from Γ, VASP relaxed 18 defect structures with PBEsol, and then, with r²SCAN+rVV10, the best at each charge that the defect held. A relaxation stops, often at its first step in the second functional, once it is predicted to gain under 4 meV more in the first or 8 meV in the second, and that gain is counted. One that runs out of steps may have up to 50 meV left. The size correction (after Kumagai and Oba) uses a static permittivity of 4.4 to 8.0 by axis. Of three sites it is on the one that is lowest at a charge of −2, by 0.19 and 0.77 eV in PBEsol. Its other charges were started only there, and on another site its levels may differ. Of the eight sites that Se has, only three were calculated.", "VASP then ran DD-RSH-CAM on six of the defect's structures and on the perfect cell, with the atoms held. Those are the states that were stable in r²SCAN or might become so, and the hybrid hasn't tested any other charge. The valence-band top is the perfect cell's highest level, moved by r²SCAN's step from its k-point to the true top, and the gap of 3.8 eV is DD-RSH-CAM's by our DFT code. DD-RSH-CAM's share of exact exchange falls from 100% at short range to 20% at long range, which is the inverse of the crystal's electronic permittivity, and is half way between at 0.4 Å.", "As the Fermi level rises through the gap, the defect's charge goes from +2 to +1, then 0, then −1, then −2. (+2/+1) lies 0.33 eV above the valence-band top and 3.44 eV below the conduction-band bottom. (+1/0) lies 0.92 eV above the valence-band top and 2.85 eV below the conduction-band bottom. (0/−1) lies 2.71 eV above the valence-band top and 1.05 eV below the conduction-band bottom. (−1/−2) lies 3.11 eV above the valence-band top and 0.65 eV below the conduction-band bottom.", "Counting from the valence-band top, the study from r²SCAN+rVV10's energies, in HSE06's gap of 3.1 eV, has (+1/0) at 0.51 eV; (0/−1) at 2.06 eV; (−1/−2) at 2.65 eV. That puts (+1/0) 2.57 eV, (0/−1) 1.02 eV and (−1/−2) 0.44 eV below HSE06's conduction-band bottom.", "At a charge of −2, it has 2 Si at 2.35 to 2.38 Å and 1 Se at 2.44 Å, where Se had 2 Si at 2.29 Å, and lies 0.5 Å off the site, and one Se atom has moved 1.3 Å towards the defect's site. At a charge of −1, with one unpaired electron and 62% of the atoms' spin on one Si, it has 2 Si at 2.33 Å, where Se had 2 Si at 2.29 Å, and lies 0.5 Å off the site. At a charge of 0, it has 2 Si at 2.27 to 2.35 Å and 1 Se at 2.57 Å, where Se had 2 Si at 2.29 Å, and lies 1.0 Å off the site. At a charge of +1, with one unpaired electron and 47% of the atoms' spin on one Si, it has 2 Si at 2.30 to 2.36 Å and 1 Se at 2.52 Å, where Se had 2 Si at 2.29 Å, and lies 1.0 Å off the site. At a charge of +2, it has 3 Se at 2.47 to 2.79 Å, where Se had 2 Si at 2.29 Å (of which 2 Si are now 3.51 to 4.39 Å away), and lies 2.2 Å off the site, and one Se atom has moved 1.0 Å towards the defect's site.", "At a charge of −2, DD-RSH-CAM leaves a force of 0.7 eV/Å, net of any in the perfect cell, on an atom, so that state might gain up to some tenths of an eV by relaxing.", "At a charge of +2 it has moved so far that it is really an interstitial beside a vacancy. Only the nearest neighbours are listed, so longer bonds may be left out."], "on_the_method": {"known_error": "This sort of defect wasn't checked systematically, but donors' levels deeper than 0.1 eV were 0.4 eV from measured ones on average, and anion vacancies' 0.2 eV."}}, "run_times": {"this_property": ["Our DFT code, r²SCAN DFPT permittivity and Born charges with their ground state (48 atoms, 12 k-points, 24-point k-mesh for the density and further k-points of its own for the field's response): 9.1 min on 16 vCPUs (Intel Xeon).", "Our DFT code, RPA@r²SCAN dielectric matrix at one q-point with its ground state (48 atoms, 2 k-points, 5,654 empty bands, 100 eV screening cutoff): 27 min on 16 vCPUs (Intel Xeon).", "Our DFT code, DD-RSH-CAM single point (48 atoms, 4 k-points): 9.2 min on 32 vCPUs (Intel Xeon).", "Our DFT code, DD-RSH-CAM's screened stand-in single point with band energies (48 atoms, 4 k-points, bands at 1 k-point): 7.9 min on 32 vCPUs (Intel Xeon).", "Our DFT code, r²SCAN single point, 2 runs (48 atoms): 16 s (8 k-points) and 29 s (36 k-points) on 16 vCPUs (AMD EPYC).", "Our DFT code, r²SCAN single point with band energies, 3 runs (48 atoms): from 18 s (20 k-points, bands at 4 k-points) to 36 s (8 k-points, bands at 28 k-points) on 16 vCPUs (AMD EPYC), summing to 75 s.", "Our DFT code, HSE06 single point with band energies (48 atoms, 4 k-points, bands at 1 k-point): 6.7 min on 32 vCPUs (Intel Xeon).", "Our DFT code, r²SCAN DFPT Γ-point phonons, permittivity and Born charges with their ground state (48 atoms, 12 k-points, 24-point k-mesh for the density and further k-points of its own for the field's response): 7.5 min on 16 vCPUs (AMD EPYC).", "pydefect, finite-size charge corrections, 26 runs: 2 to 4 s each on 4 vCPUs, summing to 59 s.", "Its runs, timed or not, include those on the perfect crystal, and the semilocal search for the defect's structures."]}}